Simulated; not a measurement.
{"step": "SiH3N(C(CH3)(NCH(CH3)2))(CH(CH3)2)* → iPr-amd* + SiH3*", "abbreviations": {"iPr-amd": "N,N'-diisopropylacetamidinate, C8H17N2"}, "face": "NiSi(010)", "about": "Part of a network of reactions for the thermal atomic layer deposition of NiSi on itself. The slab was cut from the crystal at rev-vdW-DF2's lattice (a = 5.156, b = 3.364, c = 5.600 Å), and is 6.7 Å thick, with its lowest 40% of atoms held and Ni and Si outermost. In rev-vdW-DF2 its surface energy is 16% above that of the lowest face that was tried, (111), at chemical potentials midway between those of the film's equilibria with its two neighbouring solids. In rev-vdW-DF2's tests of this slab with Cl, CO and an adatom, a finer k-mesh than the energies' moved an energy of adsorption by up to 0.01 eV (0.9%), a wider cell (where the site was the same) by 0.05 eV (3.9%), and more held layers by 0.03 eV (2.3%), where the percentages are of those energies' mean size. Large adsorbates in the wide cell also shift the top atoms sideways, by up to 0.5 Å, which those tests don't cover. ", "method": "Plane-wave PAW DFT in our DFT code. rev-vdW-DF2 made the structures and vibrations, from starts that learned potentials proposed, and r²SCAN+rVV10, optB88-vdW and RPBE are single points on those structures. optB88-vdW is close kin to rev-vdW-DF2, so their agreement shows little, and RPBE has no dispersion, so it binds large fragments too weakly. A star marks what is adsorbed. Each fragment is alone in its cell on a clean face, where a film that grows is crowded and rough. Energies are electronic, with no zero-point energy unless they say so. The slab is Ni60Si60, with its lowest 48 atoms held, in a cell of 1.73 nm² by 27.5 Å, with a dipole correction. Its k-mesh is 2×2 shifted for structures and 3×3 shifted for energies, which are extrapolated from a Gaussian smearing of 0.2 eV. Each energy had a search for lower electronic states. rev-vdW-DF2's also tested for a magnet, and the other methods have spin only where it found one. Wavenumbers are with the slab held still, so by the reduced mass the stretch of a bond to one of its atoms is too low, by up to about half where that atom is much the lighter. Reactants and products are each at their lowest found, and apart, from runs that aren't among those timed here. For a metal complex that any cycle doses, a whole silane, H2, O2, O3 and N2O, that is only among the forms in which it lands from the gas. Free molecules and solids were relaxed in rev-vdW-DF2 too, in cells and meshes of their own, and each method has one cutoff for them and the slab. Atoms count as bonded within 1.22 times the sum of their covalent radii plus 0.1 Å, and hollows of different stacking aren't told apart.", "search": "The learned potential PET-MAD began 18 scans and 40 guesses with the bonds half made, and refined the lowest, which it also tried at 24 other places. Another learned potential climbed from 32 copies of the lowest tops. DFT tried 4 of the lowest paths, and a lower one may exist. Moves between sites and conformers are taken to be faster than the step. One calculator jumped between all these structures, which is the likely cause of any warning on its trajectory's energy.", "known_errors": ["Against 15 barriers of small molecules on Ru, Rh, Ir and NiAl, derived from measurements (three are those of functionals that match molecular beams, one of them RPBE), the mean absolute error was 0.41 eV (46% of the mean size) in rev-vdW-DF2, 0.50 (55%) in r²SCAN+rVV10, 0.35 (39%) in optB88-vdW and 0.16 (18%) in RPBE. On average rev-vdW-DF2 put the 7 from the gas 0.56 eV (77%) too low, the 5 splittings on the surface 0.29 eV (31%) too low and the 3 recombinations 0.28 eV (22%) too high. In rev-vdW-DF2, 29 differences between them of over 0.2 eV (0.87 on average) were 58% off, and 86% had the right sign. So rev-vdW-DF2 missed our pass mark (0.2 eV and 25%, with differences under 50% off and 85% right in sign). RPBE met it. Trends between faces are barely tested. No measured case had a halogen, a precursor or a large ligand, or was on Mo or a silicide.", "A random 162 steps were searched again on PET-MAD alone, about three times as hard and from another seed. In rev-vdW-DF2 its top was over 0.1 eV lower (about 14% of a typical barrier) in 24, and that much higher in 11. Only 10 of the lower ones were converged saddles that lead to the products, and those were at most 0.5 eV lower.", "As a test of the program alone, VASP made r²SCAN+rVV10 single points on the same structures for 1099 steps of smaller fragments without spin. Its barriers differed from our DFT code's by a mean 0.004 eV (0.6% of their mean size), and by at most 0.03."], "outcome": "The top is a saddle that was converged on DFT's forces, with a negative curvature along its mode. DFT relaxations from its two sides gave the structures before and after it. Those could stop at 0.05 eV/Å, so either may be a shelf and no true minimum.", "top_above_the_reactants_eV": {"rev-vdW-DF2": 0.94, "r²SCAN+rVV10": 1.05, "optB88-vdW": 0.99}, "top_above_the_free_molecule_eV": {"rev-vdW-DF2": -1.35, "r²SCAN+rVV10": -1.65, "optB88-vdW": -1.23, "signs": "differ, but only by RPBE's"}, "reaction_energy_eV": {"rev-vdW-DF2": -0.61, "r²SCAN+rVV10": -0.69, "optB88-vdW": -0.67, "signs": "agree"}, "rates": {"about": "By transition-state theory, at kT/h over the highest in free energy of the top and the two sides, with no tunnelling, diffusion or count of equivalent paths. Where two fragments meet, a constant is per site, and is to be multiplied by both coverages. The adsorbate's atoms vibrate harmonically on a rigid slab, with imaginary modes and those under 50 cm⁻¹ raised to that, which understates the entropy of what is loosely bound.", "°C": [200, 300, 400], "forward": {"rev-vdW-DF2_zero_point_change_to_the_top_eV": -0.07, "rev-vdW-DF2_prefactor_over_the_top_at_300_°C_per_s": "1.1e+14", "log10_rate_constant_per_s": {"rev-vdW-DF2": [4.6, 6.3, 7.5], "r²SCAN+rVV10": [3.5, 5.4, 6.7], "optB88-vdW": [4.1, 5.9, 7.2], "RPBE": [10.0, 10.8, 11.4], "range": [6.5, 5.4, 4.7], "range_without_RPBE": [1.1, 0.9, 0.8]}}, "backward": {"rev-vdW-DF2_zero_point_change_to_the_top_eV": -0.08, "rev-vdW-DF2_prefactor_over_the_top_at_300_°C_per_s": "5.9e+12", "log10_rate_constant_per_s": {"rev-vdW-DF2": [-3.0, -0.2, 1.7], "r²SCAN+rVV10": [-4.9, -1.8, 0.4], "optB88-vdW": [-4.2, -1.2, 0.9], "RPBE": [1.9, 3.8, 5.2], "range": [6.8, 5.6, 4.8], "range_without_RPBE": [1.9, 1.6, 1.3]}}, "from_the_gas": {"about": "Of an ideal gas that is trapped at every collision, and then either leaves or takes this step, on 15 sites a nm².", "collisions_per_site_and_s_at_10_Pa": [6200.0, 5600.0, 5200.0], "log10_chance_per_collision": {"rev-vdW-DF2": [0.0, 0.0, 0.0], "r²SCAN+rVV10": [0.0, 0.0, 0.0], "optB88-vdW": [0.0, 0.0, 0.0], "RPBE": [-8.1, -7.8, -7.6], "range": [8.1, 7.8, 7.6], "range_without_RPBE": [0.0, 0.0, 0.0]}}}, "in_rev-vdW-DF2": {"apart": {"SiH3N(C(CH3)(NCH(CH3)2))(CH(CH3)2)*": "C to 1 Si; N to 1 Si; Si to 2 Ni; H to 1 Ni (×2)", "iPr-amd*": "N to 1 Si (×2)", "SiH3*": "Si to 1 Ni and 1 Si; H to 1 Ni"}, "along_the_path": {"before": {"eV_against_the_top_on_the_structures_mesh": -0.24, "parting_N17–Si18_Å": 1.91, "bonded": "N to 1 Si; Si to 1 Ni; H to 1 Ni; H to 1 Si"}, "top": {"eV_against_the_top_on_the_structures_mesh": 0.0, "parting_N17–Si18_Å": 2.51, "bonded": "N to 1 Si; Si to 2 Ni and 1 Si; H to 1 Ni; H to 1 Si"}, "after": {"eV_against_the_top_on_the_structures_mesh": -0.07, "parting_N17–Si18_Å": 3.2, "bonded": "N to 1 Si; Si to 2 Ni and 1 Si; H to 1 Ni"}}, "at_the_top": {"bonds_to_the_slab_Å": {"N6–Si(s)": [1.78], "Si18–Ni(s)": [2.3, 2.36], "Si18–Si(s)": [2.73], "H20–Ni(s)": [1.6], "H21–Si(s)": [1.9]}, "own_bonds_Å": {"C1–C5": 1.51, "C5–N6": 1.41, "N6–C7": 1.5, "C7–C9": 1.53, "C7–C13": 1.52, "C5–N17": 1.29, "Si18–H19": 1.49, "Si18–H20": 1.63, "Si18–H21": 1.57, "N17–C22": 1.48, "C22–C24": 1.53, "C22–C28": 1.53}, "bader_charge_e": -0.55, "bader_charges_e": {"C1": -0.01, "C5": 1.0, "N6": -1.41, "C7": 0.33, "C9": 0.02, "C13": 0.02, "N17": -1.13, "Si18": 1.95, "C22": 0.34, "C24": 0.02, "C28": 0.03}, "work_function_eV": {"clean": 5.02, "with_it": 4.05}, "d_band_centre_of_the_bonded_atoms_when_clean_eV": -1.77, "largest_move_of_a_slab_atom_Å": 0.58, "wavenumbers_cm-1": "109i 37 51 55 69 84 106 124 144 162 168 175 203 224 228 244 251 271 278 298 320 379 390 413 432 446 512 537 546 564 620 654 671 787 815 879 884 892 903 913 923 930 966 1003 1009 1094 1104 1106 1125 1145 1155 1210 1231 1254 1305 1326 1327 1340 1343 1349 1359 1369 1398 1408 1423 1427 1430 1434 1442 1446 1449 1455 1559 1602 1684 2151 2622 2899 2910 2928 2937 2946 2946 2957 2995 3006 3008 3009 3011 3017 3019 3020 3024", "structure_Å": "C1 0.00 0.00 2.78; H2 0.55 -0.50 3.60; H3 0.00 1.08 2.97; H4 0.57 -0.20 1.86; C5 -1.38 -0.58 2.65; N6 -1.50 -1.75 1.86; C7 -1.65 -3.03 2.62; H8 -1.57 -3.83 1.82; C9 -0.48 -3.25 3.57; H10 0.47 -3.13 3.05; H11 -0.52 -2.54 4.42; H12 -0.52 -4.27 3.99; C13 -3.01 -3.25 3.29; H14 -3.22 -2.46 4.02; H15 -3.83 -3.27 2.56; H16 -3.00 -4.22 3.81; N17 -2.44 -0.15 3.25; Si18 -4.41 -0.02 1.71; H19 -5.27 -0.03 2.93; H20 -3.54 1.36 1.74; H21 -3.86 -1.47 1.45; C22 -2.31 0.82 4.36; H23 -1.27 0.79 4.74; C24 -2.62 2.26 3.97; H25 -2.01 2.60 3.11; H26 -3.68 2.39 3.70; H27 -2.41 2.93 4.82; C28 -3.22 0.35 5.50; H29 -2.97 -0.67 5.82; H30 -3.13 1.02 6.36; H31 -4.27 0.35 5.17; Si(s) -1.17 -1.99 0.13; Si(s) -4.86 -2.05 -0.06; Ni(s) -3.68 1.50 0.15; Ni(s) -5.85 0.14 -0.15"}}, "notes": ["Whatever has over nine atoms other than H is in a wider cell than the rest. Each energy is taken against its own cell's clean slab."], "doubts": ["Some of these results are doubtful; see the notes after them."], "notes_on_the_results": {"doubts": ["SiH3* has a pose 0.10 eV lower in rev-vdW-DF2 that counts as broken, though its Si–H distance is only 2.08 Å, so its energy depends on where a bond is taken to end.", "The top moves distant atoms of the slab by up to 0.44 Å, so its energy may include a change of the face itself."]}, "run_times": ["a search for a fragment's poses with the learned potential PET-MAD (151 atoms): 2,331 s on 16 vCPUs (AMD EPYC).", "a search for a step's saddles with the learned potential PET-MAD (151 atoms): 6,191 s on 16 vCPUs (Intel Xeon).", "rev-vdW-DF2 search for a saddle and its ends in our DFT code, with the learned potential PET-MAD choosing the steps, 2 runs (151 atoms): 970 to 3,275 s each on 16 vCPUs (AMD EPYC, Intel Xeon).", "rev-vdW-DF2 relaxation of a slab in our DFT code (120 atoms): 128 s on 16 vCPUs (Intel Xeon).", "rev-vdW-DF2 single point on a slab in our DFT code, with a search for lower electronic states, 3 runs (120 to 151 atoms): 47 to 2,034 s each on 16 vCPUs (AMD EPYC, Intel Xeon).", "r²SCAN+rVV10 single point on a slab in our DFT code, with a search for lower electronic states, 2 runs (120 to 151 atoms): 505 to 1,125 s each on 16 vCPUs (AMD EPYC, Intel Xeon).", "optB88-vdW single point on a slab in our DFT code, with a search for lower electronic states, 2 runs (120 to 151 atoms): 124 to 190 s each on 16 vCPUs (AMD EPYC).", "RPBE single point on a slab in our DFT code, with a search for lower electronic states, 2 runs (120 to 151 atoms): 61 to 102 s each on 16 vCPUs (AMD EPYC, Intel Xeon).", "searches for saddles and their ends with a learned potential, and not DFT (151 atoms): 33 s on one shared H100.", "rev-vdW-DF2 force constants of an adsorbate by finite differences in our DFT code, 6 runs (151 atoms): 1,239 to 2,897 s each on 16 vCPUs (AMD EPYC, Intel Xeon)."]}